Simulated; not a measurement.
{"formula": "Zr2RuAl3", "space_group": "P6_3/mmc", "property": "magnetic ground state among collinear orders", "method": {"name": "r²SCAN", "program": "dft", "known_error": "On metals with no moment on V to Ni or in an f shell in our tests, it told rightly whether a magnet has a net moment or is an antiferromagnet in 4 of 7, gave moments to 7 of 18 that have no magnetic order, and made weak magnets' moments several times too large. Its competing phases and elements may have used any of our builds. Put on one zero, their energies agreed within 0.13 meV per atom in nine of ten, but about one magnetic run in fifty ended in another state."}, "notes": ["The moments are spins alone, and a site's is that within a sphere whose radius is about 0.4 of its atom's shortest bond.", "The polarisation is averaged over about 0.1 eV."], "caution": "Some of these results are doubtful; see the notes after them.", "values": {"magnetic_order": "ferromagnetic", "kind_of_order_is_decided_in_this_method": true, "net_moment_μB_per_formula_unit": 0.51, "magnetisation_T": 0.058, "site_moments_μB": {"Zr": 0.17}, "spin_polarisation_at_fermi_level_percent": 46, "list_of_orders": [{"order": "parallel spins", "energy_meV_per_magnetic_atom": 0}, {"order": "no moments", "energy_meV_per_magnetic_atom": 7.4}]}, "structure": {"cell": {"a": 5.289, "c": 8.471}, "sites": [["Zr", "4f", "1/3", "2/3", 0.0565], ["Ru", "2a", 0, 0, 0], ["Al", "6h", 0.8341, 0.6682, 0.25]], "relaxed_in": "r²SCAN", "starting_structure": "a calculated one, made by putting other elements into a structure from the Materials Project or the Crystallography Open Database and relaxing it with the learned potential PET-OMat"}, "ground_state": {"method": "r²SCAN", "program": "dft", "energy_above_hull_meV_per_atom": 3}, "notes_on_the_results": {"notes": ["By their coarse meshes of k-points, the list's energies can be several meV off.", "DFT often gives a metal weak moments that the real one lacks, so this one's may not be real.", "This is the lowest state found from seven collinear starts. The list's distances and energies, per Zr, are from rougher runs with fewer k-points, on the structure relaxed from parallel spins. With the full k-points, and relaxed only where that promised a gain, the best other state lies 6.8 meV per Zr higher."]}}